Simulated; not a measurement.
{"fragment": "CH2C(O)CHC(CH)O", "formula": "C5H4O2", "face": "Ir(100)", "about": "Part of a network of reactions for the thermal atomic layer deposition of Ir on itself. The slab was cut from the crystal at rev-vdW-DF2's lattice (a = 3.859 Å), and is 7.7 Å thick, with its lowest 60% of atoms held. In rev-vdW-DF2 its surface energy is 22% above that of the lowest face that was tried, (111). In rev-vdW-DF2's tests of this slab with Cl, CO and an adatom, a finer k-mesh than the energies' moved an energy of adsorption by up to 0.009 eV (0.5%), a wider cell (where the site was the same) by 0.02 eV (0.9%), and more held layers by 0.06 eV (3.3%), where the percentages are of those energies' mean size. This face is as it was cut. A real clean Ir(100) takes on a denser, nearly hexagonal top layer, which many adsorbates undo, and which wasn't calculated.", "method": "Plane-wave PAW DFT. rev-vdW-DF2 made the structures and vibrations, from starts that learned potentials proposed, and r²SCAN+rVV10, optB88-vdW and RPBE are single points on those structures. optB88-vdW is close kin to rev-vdW-DF2, so their agreement shows little, and RPBE has no dispersion, so it binds large fragments too weakly. A star marks what is adsorbed. Each fragment is alone in its cell on a clean face, where a film that grows is crowded and rough. Energies are electronic, with no zero-point energy unless they say so. The slab is Ir80, with its lowest 48 atoms held, in a cell of 1.19 nm² by 25 Å, with a dipole correction. Its k-mesh is 2×2 shifted for structures and 3×3 shifted for energies, which are extrapolated from a Gaussian smearing of 0.2 eV. Each energy had a search for lower electronic states. rev-vdW-DF2's also tested for a magnet, and the other methods have spin only where it found one. Free molecules and solids were relaxed in rev-vdW-DF2 too, in cells and meshes of their own, and each method has one cutoff for them and the slab. Atoms count as bonded within 1.22 times the sum of their covalent radii plus 0.1 Å, and hollows of different stacking aren't told apart. Wavenumbers are with the slab held still, so by the reduced mass the stretch of a bond to one of its atoms is too low, by up to about half where that atom is much the lighter.", "search": "The learned potential PET-MAD relaxed 112 starts, which were made by docking it at random sites. It then tried 96 changes to the lowest. Another learned potential relaxed 144 more starts. DFT relaxed 3 of the proposed structures.", "known_errors": ["Against 9 binding energies of H, O and small molecules on Ru, Rh and Ir, derived from measurements, the mean absolute error was 0.33 eV (29% of the mean size) in rev-vdW-DF2, 0.49 (43%) in r²SCAN+rVV10, 0.33 (29%) in optB88-vdW and 0.29 (25%) in RPBE. In rev-vdW-DF2, all of them were too strong. RPBE's error is mostly that of NH₃ and two alkanes, which it binds too weakly or not at all. In rev-vdW-DF2, 7 differences between them of over 0.2 eV (0.61 on average) were 25% off, and 100% had the right sign. So rev-vdW-DF2 missed our pass mark (0.2 eV and 25%, with differences under 50% off and 85% right in sign). Trends between faces are barely tested. No measured case had a halogen, a precursor or a large ligand, or was on Mo or a compound.", "A random 75 early fragments were searched again, about three times as hard and from another seed. In rev-vdW-DF2 that found a state over 0.1 eV lower (3% of a mean formation energy) in 6 of them, by at most 0.8 eV. The larger ones among them had had about 50 to 65 starts on PET-MAD, where later ones have 112."], "first_starts_that_became_something_else_on_PET-MAD": {"CH2C(O)CHC(C)O* + H*": 11, "cyclo[C(O)CH2CHC(O)CH]*": 3, "cyclo[C(O)CH(C(CH2)(O))CH]*": 2, "CH2C(O)CC(CH)O* + H*": 1, "others": 3}, "formation_energy_eV": {"reaction": "5 CH4(g) + 2 H2O(g) → CH2C(O)CHC(CH)O* + 10 H2(g)", "rev-vdW-DF2": 4.39, "r²SCAN+rVV10": 4.73, "optB88-vdW": 4.42, "RPBE": 7.01, "range": "2.62 eV, 51% of their mean size (0.34 eV without RPBE)", "signs": "agree"}, "in_rev-vdW-DF2": {"bonded": "C to 2 Ir; C to 1 Ir (×3); O to 1 Ir; O to 2 Ir", "bonds_to_the_slab_Å": {"C1–Ir(s)": [2.04, 2.08], "C3–Ir(s)": [2.5], "O4–Ir(s)": [2.09], "C5–Ir(s)": [2.14], "C8–Ir(s)": [2.14], "O11–Ir(s)": [2.18, 2.22]}, "own_bonds_Å": {"C1–C3": 1.49, "C3–O4": 1.31, "C3–C5": 1.46, "C5–C7": 1.46, "C7–C8": 1.45, "C7–O11": 1.35}, "bader_charge_e": -0.95, "bader_charges_e": {"C1": -0.24, "C3": 0.66, "O4": -1.0, "C5": -0.11, "C7": 0.56, "C8": -0.1, "O11": -1.01}, "work_function_eV": {"clean": 5.81, "with_it": 5.15}, "d_band_centre_of_the_bonded_atoms_when_clean_eV": -2.02, "largest_move_of_a_slab_atom_Å": 0.18, "wavenumbers_cm-1": "143 174 213 274 313 326 394 411 438 455 513 561 578 637 643 747 762 816 860 877 966 987 1089 1144 1192 1246 1253 1349 1410 2971 3004 3058 3084", "poses_and_their_eV_above_it_on_the_structures_mesh": [["C to 2 Ir; C to 1 Ir (×3); O to 1 Ir; O to 2 Ir", 0.0], ["C to 2 Ir; C to 1 Ir (×2); O to 2 Ir", 0.23]], "structure_Å": "C1 0.00 0.00 1.60; H2 0.67 -0.02 2.47; C3 -1.44 0.18 1.93; O4 -2.18 -0.89 2.14; C5 -2.04 1.50 2.15; H6 -2.98 1.51 2.71; C7 -1.37 2.78 1.98; C8 -2.07 4.03 2.18; H9 -3.04 3.95 2.70; H10 -1.45 4.86 2.53; O11 -0.06 2.85 1.68; Ir(s) 0.40 -1.27 0.05; Ir(s) 0.46 1.41 0.14; Ir(s) -2.41 1.50 0.05; Ir(s) -2.40 -1.29 0.10; Ir(s) -2.38 4.26 0.07; Ir(s) 0.43 4.28 0.05"}, "run_times": ["a search for a fragment's poses with the learned potential PET-MAD (91 atoms): 862 s on 16 vCPUs (Intel Xeon).", "relaxations with a learned potential, and not DFT (91 atoms): 23 s on one shared H100.", "rev-vdW-DF2 relaxation of a slab, 4 runs (80 to 91 atoms): 58 to 302 s each on 16 vCPUs (Intel Xeon).", "rev-vdW-DF2 single point on a slab, with a search for lower electronic states, 3 runs (80 to 91 atoms): 29 to 641 s each on 16 vCPUs (AMD EPYC).", "r²SCAN+rVV10 single point on a slab, with a search for lower electronic states, 2 runs (80 to 91 atoms): 193 to 261 s each on 16 vCPUs (AMD EPYC).", "optB88-vdW single point on a slab, with a search for lower electronic states, 2 runs (80 to 91 atoms): 49 to 78 s each on 16 vCPUs (AMD EPYC).", "RPBE single point on a slab, with a search for lower electronic states, 2 runs (80 to 91 atoms): 56 to 188 s each on 16 vCPUs (AMD EPYC, Intel Xeon).", "rev-vdW-DF2 force constants of an adsorbate by finite differences in the DFT code, 2 runs (91 atoms): 740 to 2,940 s each on 16 vCPUs (AMD EPYC, Intel Xeon)."]}